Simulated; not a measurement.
{"formula": "Ca2RhIr3Sn4", "space_group": "P-4m2", "property": "Mössbauer parameters", "of": {"nucleus": "119Sn"}, "method": {"name": "r²SCAN", "program": "dft", "known_error": "In our tests its isomer shifts missed 27 measured ones by 0.12 mm/s on average, and its splittings were typically a quarter off, and too large for tin(II)."}, "notes": ["The parameters are for atoms at rest. Velocities are for the γ ray of 23.87 keV. The splitting has the sign of eQVzz, for the excited level's tabulated quadrupole moment Q of −132 mb (Stone, IAEA, INDC(NDS)-0833, 2021). A site's number counts its element's sites in the structure's order.", "The isomer shift is against CaSnO₃ or SnO₂, from the density at the nucleus by a straight line that is fitted to the measured shifts of 27 sites. How well it ranks similar crystals hasn't been tested.", "Spin–orbit coupling is left out, which can move the gradients at and beside Ir and Sn. In our tests it moved some heavy elements' by next to nothing, and Bi's in Bi₂Se₃ by over half."], "structure": {"cell": {"a": 4.432, "c": 10.917}, "sites": [["Ca", "2g", 0, 0.5, 0.241], ["Rh", "1a", 0, 0, 0], ["Ir", "1b", 0.5, 0.5, 0], ["Ir", "2g", 0, 0.5, 0.6338], ["Sn", "1c", 0.5, 0.5, 0.5], ["Sn", "1d", 0, 0, 0.5], ["Sn", "2g", 0, 0.5, 0.8721]], "relaxed_in": "r²SCAN", "starting_structure": "a calculated one from the Alexandria database"}, "values": {"sites": {"Sn1": {"isomer_shift_mm_per_s": 1.56, "quadrupole_splitting_mm_per_s": 0.6, "Vzz_1e21_V_per_m2": -7.29, "asymmetry": 0, "Vzz_axis": "along c"}, "Sn2": {"isomer_shift_mm_per_s": 1.57, "quadrupole_splitting_mm_per_s": 0.55, "Vzz_1e21_V_per_m2": -6.65, "asymmetry": 0, "Vzz_axis": "along c"}, "Sn3": {"isomer_shift_mm_per_s": 1.57, "quadrupole_splitting_mm_per_s": 0.75, "Vzz_1e21_V_per_m2": -8.66, "asymmetry": 0.51, "Vzz_axis": "along c (towards a neighbouring Ir)"}}, "mean_isomer_shift_mm_per_s": 1.57}, "ground_state": {"method": "r²SCAN", "program": "dft", "energy_above_hull_meV_per_atom": 21, "magnetic_order": "none"}, "notes_on_the_results": {"notes": ["By Löwdin's projections, Sn1's valence shell holds 1.36 s and 2.69 p electrons, of which the p orbital along the axis of Vzz holds 1.02 electrons, and the two across it 0.84 each on average; Sn2's valence shell holds 1.36 s and 2.69 p electrons, of which the p orbital along the axis of Vzz holds 1.01 electrons, and the two across it 0.84 each on average; Sn3's valence shell holds 1.38 s and 2.89 p electrons, of which the p orbital along the axis of Vzz holds 1.00 electrons, and the two across it 0.94 each on average. These counts move charge from anions to cations, so they compare only between sites with like neighbours, and to about 0.03 electron. In our tests an imbalance of under 0.2 electron followed the gradient poorly. In a few test crystals an s electron was worth about +3.6 mm/s of shift, and a p electron −0.4."]}, "run_times": {"this_property": ["r²SCAN single point with electric field gradients (10 atoms, 1,960 k-points): 29 s on 16 vCPUs (AMD EPYC).", "r²SCAN single point with electric field gradients (10 atoms, 800 k-points): 56 s on 4 vCPUs (AMD EPYC).", "r²SCAN single point (10 atoms, 384 k-points): 46 s on 4 vCPUs (AMD EPYC).", "Together these used 15 vCPU-minutes."]}}